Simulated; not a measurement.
{"property": "migration barrier of a dopant or an impurity", "host": "La2O3", "host_structure": "hexagonal", "guest": "Hf", "defect": "interstitial Hf", "charge": 4, "unpaired_electrons": 0, "choice_of_charge": "A rough first look in r²SCAN tried the charges +4, +3 and +2. This one was taken as the lowest of those over part of the gap. It needn't be the stable one at a given Fermi level.", "definition": "The highest point of the lowest path that was found on which the guest can travel without end in at least one direction, counted from the defect's lowest form (a form is a relaxed local minimum), at a fixed charge and spin. As for diffusion in equilibrium, the path needn't pass through that form, though a guest that starts there has to get out of it first. The guest may take a host atom's site while that atom stays beside it (within 3.3 Å for the lowest form, unless the path has a lower one, and about 4.7 Å on the way, or 0.3 Å more in the larger cell). It leaves out the energy to form the defect, and any trapping at others.", "method": "Plane-wave PAW DFT in our DFT code, on the host's r²SCAN lattice, with the supercell fixed and all atoms free. Forms were relaxed from many starts and joined by climbing-image elastic bands, in r²SCAN at 420 eV, in 90 sites with one mean-value k-point. The search then went on from its low forms and hops in 240 sites with the Γ point. In all it took 169 relaxations and 134 bands in r²SCAN. r²SCAN's barrier is from single points on the deciding structures, at 520 eV with one mean-value k-point. HSE06's adds to each of those the change from r²SCAN to HSE06 in the 90-site cell, where both relaxed the forms and the bands. HSE06 had no search of its own. The barrier has no spin polarisation. Single points at 420 eV, with the searches' k-points, then tested the lowest form and the highest saddle against r²SCAN's triplet and, if that lay under 2.5 eV above, against a start with opposite spins. Warnings about magnetism can come from those. A charged cell has a uniform background, and no correction, which would nearly cancel in a barrier. There is no zero-point, thermal, spin–orbit or added dispersion term.", "known_errors": "Against measured barriers of interstitials, r²SCAN missed 13 in covalent semiconductors, mostly silicon, by 0.11 eV on average (at worst 0.75 too low); 5 of H, Li and He in TiO₂, SnO₂ and In₂O₃ by 0.42 eV on average (at worst 1.15 too low); and 10 loosely measured ones, most in nitrides, by 0.43 eV on average (at worst 1.15 too low). HSE06 did about as well. None was of a halogen or in HfO₂, ZrO₂ or Al₂O₃, and a measured barrier can include trapping or be along a harder direction. The search can miss a lower form or path. A second one, with other random starts and twice the effort, moved 3 of 97 barriers by over 0.1 eV. VASP, on the same structures, came within 0.02 eV of 18 r²SCAN barriers of closed-shell defects in hosts with a gap, on average, and 0.11 at worst.", "migration_barrier_eV": {"r2SCAN": 1.42, "HSE06": 1.43}, "r2SCAN_barrier_is_for_travel": "within the (0 0 1) plane", "directions": {"about": "These are r²SCAN's as relaxed, and those by extent count from form A. Directions and planes are in the conventional cell, and stand for their equivalents, which together may span more dimensions than one path does. All but the lowest had a lighter search, and so are upper bounds.", "r2SCAN_barriers_by_extent_of_travel_eV": {"within the (0 0 1) plane": 1.42, "in all three dimensions": 2.69}}, "path": {"about": "Structures and energies here are r²SCAN's as relaxed, before the final single points, and energies count from form A. A letter stands for all of a form's copies by symmetry, and a hop may be taken either way. Up to five of the lowest forms are listed, with those on the path. Other atoms than those named may lie well off their sites.", "forms": {"A": {"r2SCAN_energy_eV": 0.0, "is": "Hf between the sites. Nearest to the guest are 6 O at 2.04 to 2.19 Å."}, "B": {"r2SCAN_energy_eV": 0.28, "is": "Hf between the sites, with a displaced La atom 3.2 Å from it. Nearest to the guest are 6 O at 2.02 to 2.15 Å."}, "C": {"r2SCAN_energy_eV": 0.61, "is": "Hf 0.4 Å from a site of La, with a displaced La atom 3.3 Å from it. Nearest to the guest are 6 O at 2.09 to 2.19 Å."}, "D": {"r2SCAN_energy_eV": 0.76, "is": "Hf 0.6 Å from a site of La, with a displaced La atom 3.0 Å from it. Nearest to the guest are 6 O at 2.02 to 2.20 Å."}, "E": {"r2SCAN_energy_eV": 0.97, "is": "Hf between the sites. Nearest to the guest are 6 O at 2.04 to 2.12 Å."}}, "hops": [{"hop": 1, "between": ["A", "E"], "largest_moves": "Hf by 1.8 Å", "r2SCAN_energies_along_it_eV": [0.0, 0.08, 0.46, 1.12, 1.42, 1.13, 1.15, 0.97], "is_the_highest": true}], "a_sequence_of_hops_that_repeats": [1, 1], "at_the_highest_saddle": "Nearest to the guest are 4 O at 1.94 to 1.97 Å."}, "r2SCAN_as_relaxed_by_sites_in_the_supercell_eV": {"90": 1.37, "240": 1.42, "90, for the larger cell's form and saddle": 1.37}, "structures": {"about": "The cells are the host's r²SCAN ones. The atoms are those within 4.5 Å of the guest, in Å from it, as r²SCAN relaxed them. The saddle needn't lie beside the lowest form.", "space_group": "P-3m1 (164)", "conventional_cell_ang": [[3.936, 0.0, 0.0], [-1.968, 3.408, 0.0], [0.0, 0.0, 6.124]], "supercell_ang": [[15.743, 0.0, 0.0], [-7.872, 13.634, 0.0], [0.0, 0.0, 18.372]], "lowest_form": ["Hf 0.00 0.00 0.00", "O 0.01 -1.64 -1.20", "O -1.49 -0.82 1.16", "O 1.53 -0.84 1.13", "O -1.59 0.96 -1.03", "O 1.64 0.98 -0.98", "O 0.01 1.97 0.95", "La 0.04 2.59 -1.87", "La 2.14 1.41 1.91", "La -2.09 1.43 1.98", "La 0.04 -2.36 2.21", "La 2.20 -1.04 -2.12", "La -2.15 -1.06 -2.17", "O 0.05 0.27 -3.49", "O 0.05 0.26 3.50", "O 0.03 -4.25 0.90", "O -3.80 -2.04 -0.91", "O 3.87 -2.04 -0.90"], "highest_saddle": ["Hf 0.00 0.00 0.00", "O -1.80 -0.12 -0.71", "O -0.29 0.88 1.72", "O 0.91 -1.60 0.68", "O 1.26 0.08 -1.52", "O -0.40 2.70 -0.74", "La -0.59 1.30 -2.59", "La 1.84 -0.10 2.47", "La -2.65 -0.19 1.92", "La 1.51 -2.48 -1.74", "O 3.28 0.85 0.93", "O -2.48 -2.33 0.94", "O -0.64 -1.36 -3.24", "O -0.44 -3.53 -0.88", "La -0.47 3.29 1.66", "O -0.49 -1.56 3.35", "La -2.43 -2.44 -1.56", "La -0.52 -3.51 1.61", "La 3.50 1.00 -1.54", "O 1.43 2.45 -3.23", "O 1.78 2.23 3.22"]}, "warnings_in_any_run_including_those_set_aside": {"cutoff_below_recommended": "The cutoff of 420 eV is below the recommended 500 eV.", "changed_orbitals": "An atom's p, d or f electrons moved to other orbitals or atoms between two SCF runs.", "lost_moment": "An atom or the cell lost its initial magnetic moment.", "changed_spin": "The magnetic moment of an atom or the cell changed by 0.2 Bohr magnetons between two SCF runs.", "neb_end_point": "The last end point is at least 0.109 eV higher than another geometry on the same side of the energy maximum, so the barrier from this end point is underestimated.", "barrier_in_doubt": "The path is highest at an end point, so it has no barrier, to the accuracy of force_tolerance."}, "run_times": ["a first look at one charge, with several r²SCAN relaxations side by side, in our DFT code (91 atoms): 1,184 s on 16 vCPUs (AMD EPYC).", "a stretch of the search, which is many r²SCAN relaxations and elastic bands, in our DFT code, 7 runs (91 to 241 atoms): 727 to 6,867 s each on 16 vCPUs (AMD EPYC, Intel Xeon).", "r²SCAN single point, in our DFT code, 2 runs (91 atoms): 42 to 46 s each on 16 vCPUs (AMD EPYC).", "r²SCAN single point, at the higher cutoff and on the finer mesh, in our DFT code, 3 runs (241 atoms): 134 to 182 s each on 16 vCPUs (AMD EPYC).", "relaxations in r²SCAN and then in HSE06, in our DFT code (91 atoms): 123 s on 16 vCPUs (AMD EPYC).", "elastic bands in r²SCAN and then in HSE06, with their ends' relaxations, in our DFT code, 2 runs (91 atoms): 713 to 760 s each on 16 vCPUs (AMD EPYC).", "HSE06 single point, in our DFT code (91 atoms): 90 s on 16 vCPUs (AMD EPYC).", "r²SCAN single points that test a closed shell against spin-polarised states, in our DFT code, 3 runs (91 to 241 atoms): 69 to 390 s each on 16 vCPUs (AMD EPYC)."]}